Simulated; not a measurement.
{"formula": "Cd4TeSe3", "space_group": "P-43m", "property": "self-trapping of a carrier as a small polaron", "of": {"carrier": "electron"}, "method": {"name": "r²SCAN+rVV10 supercell at one k-point, searched from several distortions in PBEsol, with the carrier's self-interaction avoided by taking its energy from an orbital of the distorted, neutral cell and its forces from a run with a twentieth of it", "program": "VASP 6.6.1, with our DFT code for the permittivities", "known_error": "In 34 cases in oxides and halides, of which only three were free holes, it agreed with measurement on whether a carrier traps itself."}, "notes": ["A starting distortion around a single atom was calculated for Cd, and for no other element.", "The values leave out spin–orbit coupling.", "The remaining notes are on the crystal's structure and ground state.", "Without spin–orbit coupling, a narrow gap in r²SCAN+rVV10 of a compound of Sb, Te, Hg or Tl can be too wide as well as too narrow.", "With spin–orbit coupling a gap in r²SCAN+rVV10 is usually too narrow, so it needn't be nearer the real one than the gap without."], "caution": "Some of these results are doubtful; see the notes after them.", "structure": {"cell": {"a": 6.206}, "sites": [["Cd", "4e", 0.2589, 0.2589, 0.2589], ["Te", "1a", 0, 0, 0], ["Se", "3c", 0, 0.5, 0.5]], "relaxed_in": "r²SCAN+rVV10", "starting_structure": "an ordered model of a disordered alloy, made by putting other elements into a structure from the Materials Project or the Crystallography Open Database and relaxing it with the learned potential PET-OMat"}, "values": {"trapping_energy_eV": 0.0}, "ground_state": {"method": "r²SCAN+rVV10", "program": "our DFT code", "energy_above_hull_meV_per_atom": 11, "magnetic_order": "none"}, "notes_on_the_results": {"notes": ["The supercell has 48 atoms, and its images lie 10.7 Å apart. In that cell, at one mean-value k-point, away from Γ, VASP relaxed two starting distortions with PBEsol, in which none bound the electron, and then the likeliest of them with r²SCAN+rVV10. In r²SCAN+rVV10, at that k-point, the undistorted cell's lowest empty orbital is 49% on Se, 40% on Cd and 11% on Te, counting only what lies within spheres about the atoms, which would miss much of it if it is s-like.", "No self-trapped electron was found. From the likeliest starting structure it spread too far to count as localised in both functionals, even when the forces that it exerts on the atoms were artificially increased. So the trapping energy is given as 0. A large polaron, wider than the cell, isn't ruled out.", "Another form of this crystal is 3 meV per atom lower, so this one may be unstable to a distortion that this supercell can't hold."]}, "run_times": {"this_property": ["Our DFT code, r²SCAN single point, 2 runs (8 atoms): 8 s (54 k-points) and 12 s (256 k-points) on 4 vCPUs (AMD EPYC).", "Our DFT code, r²SCAN single point with band energies, 2 runs (8 atoms, 5×5×5 k-mesh): 9 s (bands at 2 k-points) and 17 s (bands at 36 k-points) on 4 vCPUs (AMD EPYC).", "Our DFT code, r²SCAN DFPT Γ-point phonons, permittivity and Born charges with their ground state (8 atoms, 5×5×5 k-mesh, 7×7×7 k-mesh for the density and further k-points of its own for the field's response): 76 s on 16 vCPUs (AMD EPYC).", "pydefect, finite-size charge corrections: 2 s on 4 vCPUs (AMD EPYC)."]}}